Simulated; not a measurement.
{"formula": "CuGaTe2", "space_group": "I-42d", "property": "vacancy", "of": {"defect": "Te vacancy", "charge": 0}, "method": {"name": "r²SCAN+rVV10 supercell, relaxed in a fixed cell", "program": "dft", "known_error": "In 25 pure metals the vacancy's energy was 0.3 eV from the measured one on average and up to 1.1 eV off, and five vacancies other than O's in compounds with a gap were 0.2 to 1.1 eV too low; no alloy or metallic compound was checked, and of magnetic compounds only two oxides, whose O vacancies were 0.3 and 0.9 eV too high."}, "notes": ["It is in a supercell of 64 atoms that repeats every 12.0 Å.", "In the compound the chemical potential of Te is at most its element's, and wherever it is lower, the vacancy costs less by as much.", "Only the neutral defect was calculated, though in a crystal with a gap a charged one may cost less.", "The values leave out spin–orbit coupling.", "The remaining notes are on the crystal's structure and ground state.", "r²SCAN+rVV10 puts Cu's and Ag's filled d levels too high, so such a compound's gap is typically 0.6 to 1.1 eV too narrow, and can close.", "With spin–orbit coupling a gap in r²SCAN+rVV10 is usually too narrow, so it needn't be nearer the real one than the gap without."], "caution": "The crystal's structure or ground state is in some doubt; see the notes after the results.", "values": {"formation_energy_with_its_atom_put_in_its_element_eV": 2.78, "the_same_with_no_atom_moved_eV": 3.81, "element_as": "trigonal Te (space group P3_121)", "change_of_net_moment_muB": 0.0}, "structure": {"cell": {"a": 5.998, "c": 11.964}, "sites": [["Cu", "4a", 0, 0, 0], ["Ga", "4b", 0, 0, 0.5], ["Te", "8d", 0.2383, 0.25, 0.125]], "relaxed_in": "r²SCAN+rVV10", "starting_structure": "a calculated one from the Materials Project"}, "ground_state": {"method": "r²SCAN+rVV10", "program": "dft", "energy_above_hull_meV_per_atom": 0, "magnetic_order": "none"}, "notes_on_the_results": {"notes": ["Relaxing moves the nearest atoms: 2 Cu by 0.52 Å outwards; 2 Ga by 0.59 Å inwards. The only distance that shortens by 0.4 Å or more, to under 3.6 Å, is Ga–Ga, from 4.24 to 2.88 Å.", "The crystal's gap in r²SCAN+rVV10 is 0.79 eV, and the vacancy leaves 2.0 empty states in it, about 0.4 eV above the valence band. Its filled levels lie in the valence band or near it, so any electrons that it frees lie that low, which doesn't rule out a deep donor.", "A learned potential (PET-OMat) gave DFT its first guess. It also pushed the atoms around this vacancy to look for other minima, and the lowest that it reached in that way led DFT to a higher form. From the undistorted crystal, DFT reached the same energy. Also relaxed: the same site from a pushed guess, 0.22 eV higher (its largest move is Cu's 1.16 Å and its shortest new contact is Cu–Cu at 2.47 Å).", "The remaining notes are on the crystal's structure and ground state.", "Learned potentials relaxed some other structures of this formula and put them higher, and DFT didn't calculate them, so one may still be lower."]}, "run_times": {"this_property": ["The learned potential PET-OMat, relaxations of a supercell with a vacancy (63 atoms, 1 defect position): 36 s on 16 vCPUs (AMD EPYC).", "r²SCAN+rVV10 relaxation in a fixed cell, 4 runs (9 k-points): from 59 s (64 atoms, 5 steps) to 77 s (63 atoms, 8 steps) on 16 vCPUs (AMD EPYC), summing to 4.7 min.", "r²SCAN+rVV10 single point, 8 runs (63 atoms): from 34 s (9 k-points) to 99 s (32 k-points) on 16 vCPUs (AMD EPYC), summing to 9.8 min.", "r²SCAN+rVV10 single point (8 atoms, 72 k-points): 7 s on 4 vCPUs (AMD EPYC 9R45).", "Together these used 4.0 vCPU-hours.", "Its runs, timed or not, include those on the perfect crystal, but not any shared ones behind its element's energy."]}}